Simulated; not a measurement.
{"film": "amorphous In–Ga oxide (In:Ga = 1:2)", "defect": "one Cl in place of an O", "series": "Cl atoms in place of O in amorphous In–Ga oxide (In:Ga = 1:2), from site to site", "method": "Plane-wave PAW DFT in our DFT code, at the one k-point (¼, ¼, ¼) and at the film's own fixed lattice. r²SCAN found the structures, with the middle of a smooth cutoff at 330 eV in the searches and then at 540 eV. HSE06, DD-PBE0 and HISS are single points at those structures, at 510 eV. DD-PBE0 has 1/ε∞ = 0.284 of exact exchange, by the film's calculated ε∞, and HISS is a double range-separated hybrid. An even number of electrons was relaxed without spin, and then tested for a lower magnetic state in r²SCAN, but not in the hybrids. \"HSE06, relaxed\" is no single point, but has each structure converged again in HSE06. At each charge DFT relaxed starting structures about the site. Where a first round of those gave a form of the wanted sort, with an even number of electrons, a learned potential proposed more. The lowest form of that sort was taken, which needn't be the lowest in the cell. Where hops were searched, it then settled, step by step, into any lower minimum that it reaches with its charge kept, either over less than 0.2 eV or, if that minimum is no hop away, by a way no higher than its lowest hop. The film wasn't annealed about it. At +1 it's the ion Cl⁻ at the chosen O's site, or within 2.5 Å of it. At −1, r²SCAN searched for a form that traps two further electrons on metals, of which one lies within 4.2 Å of that site or of the ion. Where there is none, or the level (+1/−1) lies over the conduction edge, it's a shallow donor as far as this search shows, and any such trap is at most metastable. Its starts had the ion at or beside its site, so that form and level are for an ion that has had no time to diffuse away. Parting into a neutral vacancy and a distant ion is often lower, and is estimated apart, where both were calculated. That adds the vacancy's formation energy to that of the added ion that is its cell's lowest in r²SCAN, with no interaction or barrier. Charge 0 wasn't searched, since all three traps of one electron that we tested gave it to the band in a larger cell. A formation energy has the Fermi level at the same method's conduction edge, counts Cl from ½Cl₂ and O from ½O₂ at rest, and has Kumagai and Oba's correction for a charge's images. A level (q/q′) is the Fermi level at which those charges' lowest forms tie. Unless they say otherwise, levels are counted from the same method's conduction edge in the perfect cell, with its atoms at rest, so a positive one is in the band. The valence edge is that cell's highest filled level, and a level under it means that the holes would rather be in the band. Two charges' forms may lie at different places, and what is calculated from both then includes the energy of that move. The edges are from a 2×2×2 mesh through Γ. Electrons that spread over more than a quarter of the atoms are the band's, and give no value. Atoms' charges and spins, lengths and harmonic wavenumbers are r²SCAN's, the last with all but the defect's own atoms held. A free energy adds the ideal gases, those atoms' modes and an O₂'s spin states, less the chosen O's three modes for each O of the film that those atoms include or replace, and no other change in the film's vibrations or edges. To see whether the glass itself had relaxed, each of r²SCAN's forms was undone and relaxed, which can miss a gain. A form one hop away wasn't, and may include one. It's the end of a hop that was recorded, and others may end lower. In, Ga and Zn count as bonded to O, F or N within 2.65, 2.35 and 2.5 Å, and to Cl within 0.35 more. Two anions are bonded within 2.1 Å, or 2.3 with Cl. A metal's count of O leaves out an added O₂. Its bond to O is broken or made if it passes that length by 0.15 Å on both sides. Coordinates are in Å from the middle of the defect's anions, or from the O that has most of a lone hole, as are a form's distances to the chosen site and to other forms. The film's change leaves out any atom that is added or taken out, with its bonds.", "film's_making": "The film is modelled by 8 cubic, periodic and stoichiometric cells of 180 atoms, with no surface and no hydrogen of their own. A learned potential cooled each from a melt, at 10 K/ps from 1,900 to 700 K, at no pressure. r²SCAN relaxed the cells to zero pressure, though a cube keeps a shear stress of about 1 GPa, and aged them: it put a vacancy (neutral, and +2) or a proton at each O, or a hydride beside each metal atom, relaxed, undid that and relaxed again, and kept any form that was over 0.04 eV lower with no O–O or metal–metal bond. A wider search can still find lower ones. A sputtered or ALD film isn't made so, and its structure may differ.", "known_errors": "At 30 sites of ten such defects in three compositions, r²SCAN's search was repeated with up to twice the starts and other random shakes. Of their 55 forms, 51 kept their energy within 0.05 eV. The other four differed by 0.3 to 0.5 eV (20 to 35% of r²SCAN's mean gap), two each way, so a search can miss a lower form. The two that fell were among the five traps beside F or Cl, so the level (+1/−1) may well be too high, there by 0.15 eV. In cells four times as large, relaxed again in r²SCAN at the lower cutoff and with no new search, 55 formation energies moved by 0.13 eV, and 39 levels by 0.12 (root mean squares; both about 9% of that gap). Those of charged added O, of two holes and of two trapped electrons moved by up to 0.5. At the same structures, 16 r²SCAN levels differed in VASP by 0.04 eV, and 47 formation energies by 0.08 (root mean squares; 3 and 6% of that gap). At 15 sites this defect's formation energy at +1 was higher there, by 0.13 eV (9%) on average, for a reason that we haven't traced. From each method's conduction edge, 27 two-electron levels of added O, and of N, F or Cl in an O's place, lay on average 0.60 eV higher in r²SCAN than in the RPA with G₀W₀'s edge, and 0.42 higher in HSE06 (20 and 14% of G₀W₀'s gap). DD-PBE0's and HISS's differed from the RPA's by 2 and 4% of it (root mean squares).", "lab_check": "No energy or level of this defect in an amorphous film was compared with a measurement, so those and their trends with composition are unchecked. In crystals, the enthalpies of making ZnCl₂, GaCl₃ and InCl₃ from their metals' oxides and Cl₂, with O₂ given off, were compared with measured ones, at 298 K and with r²SCAN's harmonic modes. HSE06's were 0.06 eV off for each Cl (a root mean square; 25% of these small enthalpies), within our bar of 0.2 eV, r²SCAN's 28%, DD-PBE0's 24% and HISS's 9%. HSE06's changes between metals were off by 12% of the measured changes, within our bar of 50%. None has dispersion, which would lower these open crystals, so errors may cancel there. HSE06's gap of amorphous InGaZnO₄ is 21% under measured ones, and DD-PBE0's and HISS's are 8 to 9% over.", "cell": {"atoms": "In24 Ga48 O108", "side_Å": 13.07, "film's_density_g/cm³": 5.82}, "site": "cell 6, site 92 (Ga2), an O that was chosen at random, apart from its cell's others", "that_O_in_the_perfect_film": {"its_metals_(and_how_many_O_each_has)": "Ga at 1.79 Å (4 O), Ga at 1.83 Å (4 O)", "Bader_charge_e": -1.3, "electron's_potential_energy_over_the_mean_at_O_eV": 0.37, "atoms_within_3.5_Å_of_it_xyz": "O 0.00 0.00 0.00; Ga -1.46 0.34 0.97; Ga 0.89 1.47 -0.62; Ga 2.00 -1.45 -0.73; O 2.39 0.50 -0.86; O -2.62 0.97 -0.26; O 0.72 -1.70 -2.22; O 2.33 -1.39 1.14; O 0.26 1.64 -2.43; O -0.93 1.66 2.28; In -1.27 -2.26 -1.67; O 1.96 1.49 1.96; O -1.59 -0.36 -2.71; O -2.12 -0.78 2.25; O -0.56 -3.09 1.31; O -2.77 -2.00 -0.33; O 1.21 3.26 -0.22; Ga 0.62 1.23 3.21"}, "cell's_gap_eV": {"r²SCAN": 1.98, "HSE06": 3.03, "DD-PBE0": 4.06, "HISS": 4.0, "HSE06, relaxed": 3.09}, "calculated_static_permittivity_in_the_correction": 12.8, "charges": [{"charge": "+1", "starting_structures": "25", "it_is": "a chloride ion", "its_anions": [{"atom": "Cl", "its_metals_(and_how_many_O_each_has)": "Ga at 2.19 Å (3 O), Ga at 2.34 Å (3 O)", "Bader_charge_e": -0.63}], "from_the_chosen_site_Å": 0.28, "film's_change": {"furthest_move": "Ga by 0.45 Å"}, "atoms_within_3.5_Å_xyz": "Cl 0.00 0.00 0.00; Ga -1.75 0.78 1.07; Ga 1.11 1.86 -0.87; Ga 2.18 -1.34 -0.92; O 2.44 0.68 -1.04; O 0.80 -1.50 -2.35; O 2.46 -1.20 0.97; O -2.64 1.23 -0.40; O -0.86 2.02 2.13; In -1.26 -2.11 -1.85; O -0.49 -2.85 1.21; O -2.18 -0.50 2.24; O -1.51 -0.12 -2.81; O 2.02 1.72 1.78; O 0.33 1.89 -2.57; O -2.69 -1.74 -0.45; In 1.09 -2.11 2.39; Ga 0.68 1.49 3.06", "its_own_atoms'_wavenumbers_cm⁻¹": [377, 222, 161], "formation_energy_eV": {"r²SCAN": 2.41, "HSE06": 2.72, "DD-PBE0": 3.13, "HISS": 3.15, "HSE06, relaxed": 2.75}, "of_which_the_images'_correction_in_r²SCAN_eV": 0.11, "to_add_for_a_free_energy_eV": {"against": "1 bar of Cl₂ and 0.2 bar of O₂", "100 °C": -0.03, "250 °C": -0.04}}, {"charge": "−1", "starting_structures": "44, of which 22 shared their charge with a band, or had no bond to hold it", "it_is": "a chloride ion, with two electrons trapped near it", "its_anions": [{"atom": "Cl", "its_metals_(and_how_many_O_each_has)": "Ga at 2.41 Å (5 O), Ga at 2.50 Å (3 O), In at 2.66 Å (5 O), In at 2.71 Å (6 O)", "Bader_charge_e": -0.68}], "trapped_electrons": {"of_the_highest_filled_level": "Ga with 3 O has 25% (and gains 0.70 e), Ga with 3 O has 16% (and gains 0.48 e)", "closest_of_those_metals": "Ga–Ga at 2.48 Å, against 3.06 in the perfect film"}, "from_the_chosen_site_Å": 1.61, "film's_change": {"furthest_move": "O by 1.15 Å", "move_over_0.5_Å": "1 O and 1 In", "bonds_broken": "1 In–O", "bonds_made": "2 In–O and 2 Ga–O"}, "atoms_within_3.5_Å_xyz": "Cl 0.00 0.00 0.00; Ga 2.14 0.04 -1.10; Ga -1.12 2.18 0.46; In -1.24 -0.80 -2.21; In 1.26 -0.80 2.26; O 2.66 0.08 0.82; O -2.09 0.96 1.61; O -0.63 -1.93 1.99; O 0.80 -0.23 -2.74; O -2.71 -0.66 -0.79; In -2.54 -1.09 1.39; O 2.29 -1.83 -1.09; O -0.38 -2.72 -1.55; O 2.19 1.98 -1.25; Ga 0.73 3.07 -0.92", "its_own_atoms'_wavenumbers_cm⁻¹": [277, 240, 202], "trapped_electrons'_Kohn–Sham_level_from_the_conduction_edge_eV": {"r²SCAN": -0.96, "HSE06": -1.63, "DD-PBE0": -2.57, "HISS": -2.27, "HSE06, relaxed": -1.64}, "formation_energy_eV": {"r²SCAN": 3.08, "HSE06": 3.01, "DD-PBE0": 2.59, "HISS": 2.9, "HSE06, relaxed": 2.98}, "of_which_the_images'_correction_in_r²SCAN_eV": 0.08, "to_add_for_a_free_energy_eV": {"against": "1 bar of Cl₂ and 0.2 bar of O₂", "100 °C": -0.03}}], "between_the_charges'_forms_in_r²SCAN_Å": {"+1 and −1": 1.3}, "levels_from_the_conduction_edge_eV": {"(+1/−1)": {"r²SCAN": 0.34, "HSE06": 0.15, "DD-PBE0": -0.27, "HISS": -0.12, "HSE06, relaxed": 0.12}}, "stablest_of_these_charges_at_the_conduction_edge,_before_any_hop": {"r²SCAN": "+1", "HSE06": "+1", "DD-PBE0": "−1", "HISS": "−1", "HSE06, relaxed": "+1"}, "those_methods_agree_on_it": false, "formation_energy_of_this_site's_bare_vacancy,_before_any_settling_elsewhere,_by_charge_eV": {"+2": {"r²SCAN": 4.98, "HSE06": 5.27, "DD-PBE0": 6.22, "HISS": 6.52, "HSE06, relaxed": 5.32}, "0": {"r²SCAN": 3.0, "HSE06": 2.83, "DD-PBE0": 2.9, "HISS": 3.24, "HSE06, relaxed": 2.82}}, "energy_of_filling_it_from_½Cl₂,_with_electrons_at_the_conduction_edge_eV": {"from charge 0 to +1": {"r²SCAN": -0.58, "HSE06": -0.11, "DD-PBE0": 0.23, "HISS": -0.09, "HSE06, relaxed": -0.07}, "from charge +2 to +1": {"r²SCAN": -2.57, "HSE06": -2.55, "DD-PBE0": -3.1, "HISS": -3.37, "HSE06, relaxed": -2.58}}, "if_it_parts_into_that_vacancy_and_a_distant_ion": {"added_ions_compared_in_this_cell": 1, "formation_energy_of_the_lowest_at_−1_eV": {"r²SCAN": -0.58, "HSE06": -0.49, "DD-PBE0": -0.99, "HISS": -1.0, "HSE06, relaxed": -0.52}, "its_sum_with_the_neutral_vacancy's_eV": {"r²SCAN": 2.42, "HSE06": 2.33, "DD-PBE0": 1.91, "HISS": 2.24, "HSE06, relaxed": 2.3}, "that_sum_over_the_searched_form_at_−1_eV": {"r²SCAN": -0.67, "HSE06": -0.68, "DD-PBE0": -0.68, "HISS": -0.66, "HSE06, relaxed": -0.68}, "level_(+1/−1)_with_that_sum,_from_the_conduction_edge_eV": {"r²SCAN": 0.0, "HSE06": -0.19, "DD-PBE0": -0.61, "HISS": -0.45, "HSE06, relaxed": -0.22}}, "notes": ["In r²SCAN, HSE06 and relaxed HSE06 it's a shallow donor here, unless the ion can leave its site behind, and this form at −1 is at most metastable."], "note_on_the_runs": "A run of rough relaxations has up to four, with the time of all and the steps of the longest.", "run_times": ["rough r²SCAN relaxations of a search, in our DFT code, 24 runs (180 atoms): 133 to 1,563 s each on 4 vCPUs (AMD EPYC, Intel Xeon).", "relaxations with a learned potential, and not DFT (180 atoms): 5 s on one shared H100.", "r²SCAN relaxation and single point, in our DFT code, 3 runs (180 atoms): 217 to 247 s each on 8 vCPUs (AMD EPYC).", "single points in HSE06, DD-PBE0, HISS, with the search for lower states, in our DFT code, 2 runs (180 atoms): 40 to 41 s each on one H100.", "HSE06 relaxation and single point, in our DFT code, 3 runs (180 atoms): 24 to 26 s each on one H100.", "r²SCAN force constants by finite differences, in our DFT code, 3 runs (180 atoms): 207 to 280 s each on 8 vCPUs (AMD EPYC).", "the molecule Cl₂ in each method, with its modes, in our DFT code (2 atoms): 572 s on 8 vCPUs (Intel Xeon).", "the molecule O₂ in each method, in our DFT code (2 atoms): 44 s on one H200.", "single points in HSE06, DD-PBE0, HISS, with the search for lower states, in our DFT code (180 atoms): 1,153 s on 16 vCPUs (Intel Xeon).", "single points in r²SCAN, HSE06, DD-PBE0, HISS, with the search for lower states, in our DFT code (180 atoms): 3,346 s on 32 vCPUs (AMD EPYC).", "single points in HSE06, with the search for lower states, in our DFT code (180 atoms): 42 s on one H100."]}